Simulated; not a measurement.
{"formula": "C20H20Cl14Hg3N4", "space_group": "P-1", "property": "Bader charges", "method": {"name": "r²SCAN+rVV10, with Bader's analysis of the density", "program": "our DFT code", "known_error": "In our tests on over 100 crystals, our DFT code's and VASP's mean charges of an element differed by 0.01 e in the median, and by about 0.3 e at most, in perchlorates, where our DFT code's match a calculation with all the electrons."}, "notes": ["Sites are numbered by element in the order of the structure's list, and are given only where an element's atoms differ by 0.05 e or more.", "A Bader charge is not an oxidation state: in a salt it's usually smaller, and in an alloy it also counts how the atoms share the space.", "Our own script averages the atoms' charges, and gives any maximum of the density on a bond between two like atoms of a non-metal or metalloid to those atoms.", "The values leave out spin–orbit coupling.", "The remaining notes are on the crystal's structure and ground state.", "In a crystal of molecules, the gap in r²SCAN+rVV10 was typically 35 to 45% narrower than by G₀W₀ in our tests."], "structure": {"cell": {"a": 7.095, "b": 9.921, "c": 13.014, "alpha": 86.95, "beta": 82.7, "gamma": 74.98}, "sites": [["N", "2i", 0.1968, 0.0564, 0.3947], ["N", "2i", 0.2811, 0.4947, 0.0741], ["H", "2i", 0.0057, 0.2707, 0.5909], ["H", "2i", 0.0706, 0.6781, 0.7344], ["H", "2i", 0.1597, 0.0819, 0.2392], ["H", "2i", 0.1759, 0.6809, 0.1519], ["H", "2i", 0.2309, 0.0363, 0.5512], ["H", "2i", 0.2248, 0.5394, 0.008], ["H", "2i", 0.2902, 0.9565, 0.3833], ["H", "2i", 0.3031, 0.5709, 0.3177], ["H", "2i", 0.3909, 0.3069, -0.0011], ["H", "2i", 0.4776, 0.8188, 0.8429], ["Hg", "1a", 0, 0, 0], ["Hg", "2i", 0.3529, 0.2185, 0.7885], ["C", "2i", 0.0066, 0.739, 0.6701], ["C", "2i", 0.0354, 0.2334, 0.5125], ["C", "2i", 0.0481, 0.6876, 0.57], ["C", "2i", 0.1185, 0.1304, 0.3142], ["C", "2i", 0.1596, 0.1039, 0.4917], ["C", "2i", 0.2517, 0.5717, 0.1592], ["C", "2i", 0.3196, 0.5099, 0.2491], ["C", "2i", 0.3751, 0.3586, 0.0717], ["C", "2i", 0.415, 0.3681, 0.2486], ["C", "2i", 0.4461, 0.2909, 0.1591], ["Cl", "2i", 0.0136, 0.7736, 0.954], ["Cl", "2i", 0.1429, 0.0603, 0.7676], ["Cl", "2i", 0.2045, 0.5263, 0.5492], ["Cl", "2i", 0.2078, 0.4627, 0.8409], ["Cl", "2i", 0.3761, 0.9028, 0.1063], ["Cl", "2i", 0.4624, 0.7651, 0.3957], ["Cl", "2i", 0.4919, 0.2882, 0.3611]], "relaxed_in": "r²SCAN+rVV10", "starting_structure": "a measured one from the Crystallography Open Database"}, "values": {"mean_charges_e": {"N": -1.37, "H": 0.23, "Hg": 0.87, "C": 0.24, "Cl": -0.47}, "charges_of_unlike_sites_e": {"H1": 0.12, "H2": 0.16, "H3": 0.18, "H4": 0.17, "H5": 0.15, "H6": 0.51, "H7": 0.52, "H8": 0.14, "H9": 0.17, "H10": 0.15, "C1": 0.06, "C2": 0.07, "C3": 0.08, "C4": 0.49, "C5": 0.5, "C6": 0.5, "C7": 0.07, "C8": 0.5, "C9": 0.07, "C10": 0.08, "Cl1": -0.5, "Cl2": -0.59, "Cl3": -0.16, "Cl4": -0.6, "Cl5": -0.61, "Cl6": -0.64, "Cl7": -0.17}, "mean_basin_volumes_Å3": {"N": 13.6, "H": 5.2, "Hg": 23.6, "C": 10.3, "Cl": 31.2}}, "ground_state": {"method": "r²SCAN+rVV10", "program": "our DFT code", "energy_above_hull_meV_per_atom": 191, "magnetic_order": "none"}, "run_times": {"this_property": ["Our DFT code, r²SCAN+rVV10 single point with Bader charges (61 atoms, 60 k-points): 63 s on 16 vCPUs (Intel Xeon)."]}}